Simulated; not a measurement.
{"formula": "Na2AcCrH8", "space_group": "P-3m1", "property": "Bader charges", "method": {"name": "r²SCAN, with Bader's analysis of the density", "program": "our DFT code", "known_error": "In our tests on over 100 crystals, our DFT code's and VASP's mean charges of an element differed by 0.01 e in the median, and by about 0.3 e at most, in perchlorates, where our DFT code's match a calculation with all the electrons."}, "notes": ["Sites are numbered by element in the order of the structure's list, and are given only where an element's atoms differ by 0.05 e or more.", "A Bader charge is not an oxidation state: in a salt it's usually smaller, and in an alloy it also counts how the atoms share the space.", "Our own script averages the atoms' charges, and gives any maximum of the density on a bond between two like atoms of a non-metal or metalloid to those atoms.", "The values leave out spin–orbit coupling.", "The remaining notes are on the crystal's structure and ground state.", "r²SCAN can choose the wrong magnetic order, or give one to a crystal that really has none."], "caution": "The crystal's structure or ground state is in some doubt; see the notes after the results.", "values": {"mean_charges_e": {"Na": 0.83, "Ac": 2.1, "Cr": 1.16, "H": -0.62}, "charges_of_unlike_sites_e": {"H1": -0.71, "H2": -0.58}, "mean_basin_volumes_Å3": {"Na": 8.5, "Ac": 25.8, "Cr": 10.6, "H": 10.7}}, "structure": {"cell": {"a": 4.892, "c": 6.688}, "sites": [["Na", "2d", "1/3", "2/3", 0.375], ["Ac", "1a", 0, 0, 0], ["Cr", "1b", 0, 0, 0.5], ["H", "2d", "1/3", "2/3", 0.0411], ["H", "6i", 0.1561, 0.8439, 0.6607]], "relaxed_in": "r²SCAN", "starting_structure": "a calculated one from the Alexandria database"}, "ground_state": {"method": "r²SCAN", "program": "our DFT code", "energy_above_hull_meV_per_atom": 39, "magnetic_order": "antiferromagnetic"}, "notes_on_the_results": {"notes": ["The remaining notes are on the crystal's structure and ground state.", "Without a U, the gap in r²SCAN of a compound with moments on an open d shell can be several times too narrow."]}, "run_times": {"this_property": ["Our DFT code, r²SCAN single point with Bader charges (24 atoms, 144 k-points, spin-polarised): 26 s on 16 vCPUs (Intel Xeon)."]}}